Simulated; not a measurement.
{"formula": "Hf4AlSnC2", "space_group": "P-6m2", "property": "phonon-limited electrical resistivity", "method": {"name": "Harmonic phonons and their coupling to the electrons by linear response in PBEsol, with spin–orbit coupling, and then the Boltzmann equation, whose result our own script scales to the converged plasma energy", "program": "dft", "known_error": "In our tests on 16 heavy metals it gave 0.6 to 1.3 times the measured resistivities, and typically 0.85 times."}, "notes": ["The mesh of phonons stands for a supercell 13 Å wide. The electrons' smearing of 0.4 eV, with which the phonons were calculated, can hide a weak charge-density wave. For the sums over the Fermi surface, the phonons and their coupling were interpolated onto a much denser mesh.", "The resistivity that is given without an axis is the inverse of the conductivity's mean over directions, the mean free path is a mean too, and the plasma energy a root mean square.", "The wire is a square one along the best of three directions at right angles, whose walls scatter every electron diffusely. Wires in other directions may differ: in our two tests on cubic metals, they gave up to 7% more in NiAl, and about twice as much in ReO₃.", "In our tests on 19 superconductors, which were without spin–orbit coupling, λ in PBEsol missed the value inferred from experiment by a factor of 1.4 on average.", "It's in PBEsol since we don't run r²SCAN's linear response with spin–orbit coupling."], "caution": "Some of these results are doubtful; see the notes after them.", "structure": {"cell": {"a": 3.299, "c": 14.359}, "sites": [["Hf", "2g", 0, 0, 0.3329], ["Hf", "2h", "1/3", "2/3", 0.1608], ["Al", "1a", 0, 0, 0], ["Sn", "1d", "1/3", "2/3", 0.5], ["C", "2i", "2/3", "1/3", 0.2478]], "relaxed_in": "r²SCAN", "starting_structure": "a calculated one from the Open Quantum Materials Database"}, "values": {"resistivity_300K_microohm_cm": 17, "resistivity_by_axis_300K_microohm_cm": {"a": 14, "c": 30}, "resistivity_rise_300K_percent_per_K": 0.39, "resistivity_77K_microohm_cm": 2.4, "resistivity_of_8nm_wire_along_best_of_three_axes_300K_microohm_cm": 27, "current_weighted_mean_free_path_300K_nm": 12, "drude_lifetime_300K_fs": 18, "electronic_thermal_conductivity_by_wiedemann_franz_300K_W_per_m_K": 43, "plasma_energy_eV": 4.0, "plasma_energy_by_axis_eV": {"a": 4.4, "c": 3.0}, "root_mean_square_fermi_speed_1e6_m_per_s": 0.59, "states_of_both_spins_at_fermi_level_per_eV_per_atom": 0.29, "electron_phonon_coupling_lambda": 0.25, "transport_electron_phonon_coupling": 0.26, "phonon_energy_below_which_half_of_the_transport_coupling_lies_meV": 18, "phonon_energy_below_which_half_of_the_resistivity_at_77K_lies_meV": 16}, "ground_state": {"method": "r²SCAN", "program": "dft", "energy_above_hull_meV_per_atom": 25, "magnetic_order": "none"}, "notes_on_the_results": {"notes": ["The values aren't for the structure given, but for the one to which it relaxes again in PBEsol without spin–orbit coupling, where its volume is 1.8% smaller.", "In μΩ cm, the resistivity is 1207 times the transport coupling, λ_tr, over the square of the plasma energy in eV, times 0.91 for how fully 300 K excites the phonons, and times 0.96 for the rest: the current favours the states that scatter least, and the bands change within kT of the Fermi level. The rise with temperature and the value at 77 K are by Ziman's formula, which at 77 K lay 10 to 80% above the full Boltzmann equation in our tests.", "The mean free path isn't scaled to the converged plasma energy, and its convergence with the mesh for the Fermi surface wasn't checked. With an eighth of the points on the mesh for the Fermi surface, the resistivity comes out within 1%, and the wire's differs by under 1%. The full mesh's density of states is within 3% of the converged one. The phonons' own mesh wasn't refined. At q = (0, 0, 0.5) and q = (0.5, 0, 0.5) in the reciprocal axes of the cell that is given, where a distortion would double the primitive cell, the phonons are merely interpolated, so an instability there could be missed."]}, "run_times": {"this_property": ["PBEsol single point, 2 runs (8 atoms): 6 s (98 k-points) and 16 s (900 k-points) on 4 vCPUs (Intel Xeon).", "PBEsol relaxation (8 atoms, 363 k-points, 5 steps): 13 s on 4 vCPUs (Intel Xeon).", "PBEsol+SOC DFPT electron–phonon coupling with its ground state, Boltzmann resistivity and Eliashberg equations (8 atoms, 432 k-points, 16-point q-mesh, 8,192-point fine k- and q-mesh): 81 min on 60 vCPUs (Intel Xeon).", "Together these used 81 vCPU-hours."]}}